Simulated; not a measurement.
{"formula": "Nb3NiC", "space_group": "Cmcm", "property": "orbital make-up of the electronic states", "method": {"name": "r²SCAN, with Löwdin's projections of the states", "program": "our DFT code", "known_error": "In our tests on 61 crystals, our DFT code and VASP agreed within 0.05 eV on a centre and 1 point on a share nine times in ten, but another choice of orbitals often changes a share by 10 to 60% of itself, and typically moves a centre by 0.1 eV, or by 0.3 for an early metal's d and 0.7 for a metal's p."}, "notes": ["Our DFT code projects the states on free atoms' orbitals, made orthogonal by Löwdin's method, and our own script averages over energy, so counts and shares are approximate.", "A shell's centre is the mean energy of the middle 80% of its filled states, over all its element's atoms, and its marks are the means around their 10% and 90% points. Its count includes its share of the bonds, so a formally empty shell has one too.", "Energies are from the Fermi level, and states are counted down to −12 eV, or −17 for Nb 4d and C 2p. A shell may have gaps between its marks, so its centre is a mean and needn't be a level. Weight in a distant band can pull a mark far out, and the centre too.", "Densities of states are of both spins, and are converged to about 5%, except beside narrow peaks and in dips. Those at the Fermi level are averaged over about 0.1 eV, so beside a steep edge they take in its tail.", "The rest of the states lies in shells that aren't named, such as most elements' outer s, or in no orbital, as between the atoms. Most metals' empty p shells aren't projected on, so their neighbours' counts and shares take in part of that weight."], "structure": {"cell": {"a": 3.216, "b": 10.44, "c": 8.436}, "sites": [["Nb", "4c", 0, 0.0593, 0.25], ["Nb", "8f", 0, 0.3665, 0.057], ["Ni", "4c", 0, 0.7471, 0.25], ["C", "4a", 0, 0, 0]], "relaxed_in": "r²SCAN", "starting_structure": "a calculated one from the Alexandria database"}, "values": {"filled_shells": {"Nb 4d": {"electrons_per_atom": 4.1, "centre_eV": -2.7, "lower_mark_eV": -5.9, "upper_mark_eV": -0.5}, "Ni 3d": {"electrons_per_atom": 8.7, "centre_eV": -2.51, "lower_mark_eV": -3.5, "upper_mark_eV": -1.0}, "C 2p": {"electrons_per_atom": 3.2, "centre_eV": -4.29, "lower_mark_eV": -5.7, "upper_mark_eV": -2.1}}, "states_at_the_fermi_level_per_eV_per_atom": 0.71, "mean_states_per_eV_per_atom_in_ranges_from_the_fermi_level": {"−1.5 to 0 eV": 0.78, "−0.3 to 0 eV": 0.78, "0 to 0.3 eV": 0.93, "0 to 1.5 eV": 0.64}, "shares_at_the_fermi_level_percent": {"Nb 4d": 69, "Ni 3d": 21, "C 2p": 2, "the rest": 9}, "states_at_the_fermi_level_per_eV_per_atom_of_its_element": {"Nb 4d": 0.82, "Ni 3d": 0.74, "C 2p": 0.064}}, "ground_state": {"method": "r²SCAN", "program": "our DFT code", "energy_above_hull_meV_per_atom": 56, "magnetic_order": "none"}, "notes_on_the_results": {"notes": ["Within 1.5 eV of the Fermi level the density of states, per eV and atom and averaged over about 0.1 eV, is highest (1.19) at the lower end of that range. Within 1.5 eV of the Fermi level it is lowest (0.42) at +1.00 eV."]}, "run_times": {"this_property": ["Our DFT code, r²SCAN single point with density of states (10 atoms, 720 k-points, 3,528-point k-mesh for the density of states): 36 s on 16 vCPUs (AMD EPYC)."]}}